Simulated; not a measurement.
{"material": "amorphous Nb₅₈Si₁₉Ti₁₆Ge₇ oxide", "family": "optical oxide films and glasses", "design": {"base": "Nb", "second": "Ge", "second_percent": 7, "third": "Ti", "third_percent": 16, "fourth": "Si", "fourth_percent": 19}, "nominal_atomic_percent": {"Ge": 2.13, "Nb": 17.63, "O": 69.6, "Si": 5.78, "Ti": 4.86}, "method": "One cell of this glass, which learned potentials quenched from the melt and DFT then relaxed. One cell's values scatter about the glass's. Springs kept the hot anions from pairing. So fast a quench leaves more disorder than a real glass has, and the composition may really crystallise or unmix. VASP then calculated the cells in r²SCAN+rVV10 at one k-point, without spin. A cell counts as relaxed if no force is over 0.15 eV/Å. A learned potential proposes how the ions follow a strain or a field, and directions in which it slides are pinned. That can leave one cell's modulus a fifth too high. The moduli are Voigt's averages, an upper bound. Neighbours are counted within 1.32 times the cation's usual distance to its three nearest anions, and their means are over the cations. The mean bond length averages each kind of bond's median. The formation energy is from the elements' crystals and molecules, whose runs had their own cutoff and k-meshes, with no correction. The electrons' responses are plain r²SCAN's. The spectrum is of independent electrons on a finer mesh, with the empty bands raised by HSE06's shift. Tauc's line is fitted where α is 30,000 to 200,000 per cm, and no gap is given where it ends well below the cells' lowest transitions. The index is at 633 nm, from ε∞ in a finite field, with that spectrum's dispersion.", "check_against_measurements": {"summary": "Against measurements on dense films and bulk glasses of oxides and oxynitrides, this method's mean error, and its root-mean-square error in a change, were: density 1% low and 5% (45 cases); Young's modulus 18% low and 21% (29 cases); index 1% high and 3% (34 cases); dielectric constant κ 3% low and 37% (76 cases); Tauc gap 13% low and 23% (31 cases, and 1 with no value). Over amorphous materials of all sorts, they were 1% high and 2% for 50 bond lengths, and 1% high and 13% for 53 coordination numbers. No formation energy or thermal conductivity was compared.", "properties": {"density": {"bar": "met", "least_change_taken_as_resolved": "12%"}, "Young's modulus": {"bar": "missed, with an error in a change of 21% (23% among films), against a bar of 11% and 64% for predicting no change", "least_change_taken_as_resolved": "26%"}, "refractive index": {"bar": "missed, with an error in a change of 4.1% among films, against a bar of 3.5% and 19% for predicting no change", "least_change_taken_as_resolved": "7%"}, "dielectric constant κ": {"bar": "missed, with an error in a change of 37% (45% among films), against a bar of 15% and 90% for predicting no change", "least_change_taken_as_resolved": "57%"}, "Tauc gap": {"bar": "missed, with an error in a change of 23%, against a bar of 9% and 39% for predicting no change", "least_change_taken_as_resolved": "26%"}, "mean bond length": {"bar": "missed, with an error in a change of 2.7% among films, against a bar of 2% and 22% for predicting no change", "least_change_taken_as_resolved": "4%"}, "mean coordination number": {"bar": "missed, with an error in a change of 13% (15% among films), against a bar of 10% and 69% for predicting no change", "least_change_taken_as_resolved": "17%"}}}, "atoms_in_the_cell": {"Ge": 2, "Nb": 18, "O": 71, "Si": 6, "Ti": 5}, "density_g_per_cm3": 3.479, "mean_coordination": 4.839, "mean_bond_length_angstrom": 1.863, "formation_energy_ev_per_atom": -2.82, "static_dielectric_constant": 13.603, "refractive_index": 1.921, "tauc_gap_ev": 4.479, "electronic_dielectric_constant": 3.531, "hse06_gap_between_levels_at_gamma_ev": 4.386, "failures": ["It gave no elastic constants. They came out unstable, which this method's noise can cause."], "structure_from_the_learned_potential": {"cubic_cell_side_angstrom": 11.722, "positions_angstrom": {"Ge": [[8.969, 0.554, 9.641], [7.88, 10.578, 6.47]], "Nb": [[9.692, 7.901, 3.13], [3.245, 6.283, 6.961], [9.885, 6.112, 6.574], [0.526, 3.918, 6.28], [5.299, 9.56, 8.263], [0.752, 11.395, 9.87], [4.517, 6.995, 9.81], [7.576, 3.19, 11.176], [1.435, 8.849, 2.873], [10.578, 9.26, 8.347], [3.188, 0.277, 7.295], [3.544, 8.277, 4.843], [10.33, 4.482, 1.974], [10.825, 11.459, 2.737], [9.528, 2.518, 4.491], [0.283, 5.704, 11.516], [9.032, 7.747, 11.298], [6.011, 6.204, 1.076]], "O": [[7.903, 9.202, 11.601], [10.237, 8.76, 10.107], [7.515, 11.299, 9.636], [9.965, 7.963, 1.226], [5.041, 11.497, 8.915], [8.205, 3.482, 3.497], [0.963, 3.038, 7.935], [11.637, 3.619, 0.535], [9.445, 10.214, 7.137], [10.617, 4.676, 5.469], [1.606, 2.805, 5.128], [9.783, 9.89, 3.089], [5.321, 2.861, 4.429], [6.449, 4.074, 0.506], [1.33, 10.044, 10.98], [3.967, 4.496, 6.832], [6.452, 4.688, 5.58], [0.447, 0.551, 3.868], [2.237, 0.368, 8.993], [0.514, 9.98, 8.326], [11.13, 2.025, 5.779], [7.876, 4.385, 9.774], [10.763, 2.89, 9.866], [5.829, 5.495, 2.768], [5.569, 8.045, 1.153], [1.038, 7.392, 11.176], [3.333, 8.4, 10.489], [2.774, 7.406, 3.443], [11.629, 7.989, 3.528], [5.536, 11.175, 11.429], [3.98, 10.352, 6.899], [6.353, 1.817, 10.453], [4.128, 1.674, 6.754], [10.448, 11.36, 9.434], [3.161, 6.096, 8.928], [0.458, 10.312, 2.078], [4.672, 5.997, 11.423], [5.729, 8.784, 9.923], [4.465, 6.739, 5.598], [2.357, 7.882, 6.303], [4.428, 7.954, 7.91], [8.784, 1.76, 8.413], [2.425, 8.71, 1.222], [10.279, 5.977, 11.155], [7.745, 10.396, 4.789], [2.292, 9.773, 4.2], [0.428, 1.027, 11.032], [0.159, 5.685, 1.685], [1.644, 0.399, 6.204], [10.882, 3.282, 3.242], [6.842, 9.396, 7.266], [9.509, 5.919, 2.769], [6.592, 10.404, 2.04], [6.398, 2.779, 7.566], [7.722, 6.487, 0.459], [9.454, 0.829, 3.893], [8.482, 2.627, 6.037], [6.007, 6.038, 8.976], [7.215, 0.41, 6.813], [7.784, 8.025, 3.23], [10.714, 7.564, 7.551], [5.174, 9.149, 4.338], [0.94, 4.699, 10.03], [9.522, 7.175, 5.15], [10.535, 0.827, 1.318], [8.278, 5.699, 7.452], [1.568, 5.418, 6.313], [8.919, 1.5, 11.108], [10.994, 4.797, 7.903], [9.144, 3.533, 0.693], [8.314, 7.039, 9.633]], "Si": [[7.693, 1.905, 7.237], [6.064, 0.245, 10.13], [0.805, 1.365, 5.195], [2.057, 8.638, 11.4], [7.59, 5.786, 8.941], [0.01, 3.842, 9.015]], "Ti": [[6.238, 9.65, 0.447], [6.77, 9.484, 3.585], [6.478, 4.143, 3.936], [5.213, 3.359, 6.248], [10.749, 2.201, 11.611]]}}, "structure_relaxed_by_dft": {"cubic_cell_side_angstrom": 11.707, "positions_angstrom": {"Ge": [[8.961, 0.531, 9.593], [7.864, 10.561, 6.466]], "Nb": [[9.686, 7.884, 3.141], [3.223, 6.29, 6.929], [9.873, 6.093, 6.573], [0.534, 3.908, 6.25], [5.288, 9.513, 8.247], [0.763, 11.386, 9.859], [4.519, 6.962, 9.795], [7.561, 3.175, 11.143], [1.449, 8.892, 2.881], [10.59, 9.249, 8.338], [3.198, 0.246, 7.284], [3.502, 8.406, 4.93], [10.28, 4.458, 1.991], [10.788, 11.451, 2.738], [9.536, 2.529, 4.507], [0.278, 5.687, 11.535], [9.038, 7.75, 11.282], [6.014, 6.199, 1.085]], "O": [[7.898, 9.209, 11.596], [10.245, 8.761, 10.102], [7.498, 11.261, 9.577], [9.953, 7.939, 1.23], [5.019, 11.455, 8.873], [8.257, 3.523, 3.469], [0.985, 3.055, 7.913], [11.564, 3.642, 0.525], [9.427, 10.213, 7.158], [10.578, 4.644, 5.46], [1.615, 2.777, 5.108], [9.757, 9.877, 3.057], [5.357, 2.855, 4.419], [6.435, 4.077, 0.473], [1.338, 10.025, 10.962], [3.916, 4.477, 6.779], [6.425, 4.707, 5.584], [0.434, 0.517, 3.885], [2.254, 0.371, 8.983], [0.547, 9.954, 8.318], [11.118, 2.011, 5.789], [7.902, 4.362, 9.742], [10.759, 2.852, 9.828], [5.849, 5.477, 2.775], [5.582, 8.046, 1.197], [1.061, 7.374, 11.233], [3.342, 8.388, 10.464], [2.789, 7.498, 3.514], [11.623, 8.01, 3.515], [5.535, 11.137, 11.389], [3.944, 10.282, 6.849], [6.347, 1.798, 10.406], [4.129, 1.626, 6.689], [10.454, 11.332, 9.414], [3.168, 6.059, 8.897], [0.445, 10.317, 2.064], [4.659, 6.014, 11.431], [5.742, 8.727, 9.886], [4.421, 6.785, 5.585], [2.289, 7.888, 6.34], [4.411, 7.919, 7.876], [8.776, 1.737, 8.363], [2.463, 8.747, 1.243], [10.267, 5.985, 11.139], [7.789, 10.35, 4.778], [2.255, 9.849, 4.241], [0.426, 1.014, 11.036], [0.127, 5.656, 1.724], [1.63, 0.381, 6.232], [10.894, 3.262, 3.242], [6.824, 9.359, 7.23], [9.479, 5.917, 2.777], [6.601, 10.427, 2.062], [6.363, 2.775, 7.558], [7.713, 6.487, 0.454], [9.435, 0.836, 3.909], [8.439, 2.648, 6.017], [6.01, 6.014, 8.97], [7.175, 0.412, 6.765], [7.769, 8.003, 3.227], [10.699, 7.547, 7.544], [5.176, 9.188, 4.38], [0.917, 4.701, 10.023], [9.518, 7.156, 5.139], [10.508, 0.855, 1.328], [8.256, 5.687, 7.426], [1.553, 5.418, 6.248], [8.907, 1.464, 11.075], [10.963, 4.784, 7.888], [9.109, 3.496, 0.678], [8.319, 7.03, 9.62]], "Si": [[7.659, 1.903, 7.213], [6.052, 0.224, 10.087], [0.81, 1.342, 5.2], [2.076, 8.632, 11.402], [7.6, 5.77, 8.932], [0.011, 3.835, 8.996]], "Ti": [[6.246, 9.65, 0.492], [6.764, 9.468, 3.59], [6.51, 4.146, 3.943], [5.187, 3.357, 6.23], [10.71, 2.183, 11.586]]}}, "run_times": ["melt and quench on the learned potential PET-MAD-S 1.6 (with VASP's single points, to correct its pressure), 6 runs (102 atoms): 9,951 to 10,671 s each on 4 vCPUs (AMD EPYC).", "r²SCAN+rVV10 relaxation in VASP, 6 runs (102 atoms): 835 to 2,913 s each on 16 vCPUs (AMD EPYC).", "r²SCAN response to a field in VASP, 4 runs (102 atoms): 3,855 to 4,767 s each on 16 vCPUs (AMD EPYC, Intel Xeon).", "r²SCAN+rVV10 force constants in VASP, 4 runs (102 atoms): 1,098 to 3,344 s each on 16 vCPUs (AMD EPYC, Intel Xeon).", "r²SCAN+rVV10 elastic constants in VASP, 5 runs (102 atoms): 2,177 to 3,557 s each on 16 vCPUs (AMD EPYC).", "HSE06 levels in VASP, 4 runs (102 atoms): 298 to 658 s each on 16 vCPUs (AMD EPYC, Intel Xeon).", "r²SCAN optical spectrum in VASP, 4 runs (102 atoms): 1,323 to 2,248 s each on 16 vCPUs (AMD EPYC).", "r²SCAN response to a field in VASP (again, by damped steps, as the Born charges had missed their sum rule), 2 runs (102 atoms): 5,689 to 7,354 s each on 16 vCPUs (AMD EPYC).", "r²SCAN+rVV10 elastic constants in VASP, with no result: 4,360 s on 16 vCPUs (AMD EPYC)."]}